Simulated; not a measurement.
{"formula": "Ba2CaSe3", "space_group": "Fddd", "property": "relaxed structure and formation energy", "method": {"name": "r²SCAN+rVV10", "program": "dft"}, "notes": ["A learned potential took the relaxation's first steps, and DFT finished it. No distortion of lower symmetry was looked for, except any that an order of spins or orbitals brings, so the crystal may be unstable against one.", "The hull is built from a list of measured and predicted phases of these elements, in the same method. Most of those were relaxed by a learned potential and then loosely by DFT, which in a few left the potential's cell as it was.", "A label such as Ba1 counts that element's sites, in the structure's order.", "The formation energy is relative to bcc Ba, fcc Ca and trigonal Se.", "Our list of phases has no other structure of this formula, so none was compared.", "The gap in r²SCAN+rVV10 is typically 20 to 30% too narrow, by our tests."], "values": {"formation_energy_eV_per_atom": -2.331, "energy_above_hull_meV_per_atom": 45, "cohesive_energy_eV_per_atom": 4.79, "band_gap_eV": 2.24, "gap_is_direct": true, "least_direct_gap_eV": 2.24, "density_g_per_cm3": 4.7, "volume_Å3_per_atom": 32.52, "magnetic_order": "none", "dimensions_of_bonding": 3, "is_polar": false, "nearest_neighbours_Å": {"Ca–Se": 3.05, "Ba–Se": 3.2}, "neighbours": {"Ba1": "6 Se (2 at 3.20, 2 at 3.30 and 2 at 3.32 Å) [BaSe₆ octahedron, angles 85 to 95°]", "Ba2": "6 Se (2 at 3.20, 2 at 3.23 and 2 at 3.31 Å) [BaSe₆ octahedron, angles 84 to 95°]", "Ca": "6 Se (2 at 3.05, 2 at 3.07 and 2 at 3.08 Å) [CaSe₆ octahedron, angles 85 to 92°]", "Se1": "2 Ca at 3.07 Å and 4 Ba (2 at 3.20 and 2 at 3.30 Å)", "Se2": "2 Ca at 3.05 and 3.08 Å and 4 Ba at 3.20 to 3.32 Å"}, "lowest_mixture_of_other_formulas": [{"formula": "BaSe", "space_group": "Fm-3m", "share_of_atoms": 0.667, "formation_energy_eV_per_atom": -2.395, "structure_is_from": "the Materials Project"}, {"formula": "CaSe", "space_group": "Fm-3m", "share_of_atoms": 0.333, "formation_energy_eV_per_atom": -2.337, "structure_is_from": "the Materials Project"}], "energy_above_that_mixture_meV_per_atom": 45}, "structure": {"origin_choice": 2, "cell": {"a": 9.023, "b": 12.786, "c": 27.056}, "sites": [["Ba", "16g", 0.125, 0.125, 0.0428], ["Ba", "16g", 0.125, 0.125, 0.3737], ["Ca", "16g", 0.125, 0.125, 0.5413], ["Se", "16e", 0.3957, 0.125, 0.125], ["Se", "32h", 0.115, 0.3658, 0.7123]], "relaxed_in": "r²SCAN+rVV10", "before_relaxation": {"source": "a calculated one from the Alexandria database", "space_group": "Fddd", "origin_choice": 2, "cell": {"a": 9.125, "b": 12.933, "c": 27.367}, "sites": [["Ba", "16g", 0.125, 0.125, 0.0425], ["Ba", "16g", 0.125, 0.125, 0.374], ["Ca", "16g", 0.125, 0.125, 0.5413], ["Se", "16e", 0.3953, 0.125, 0.125], ["Se", "32h", 0.1151, 0.3657, 0.7122]]}}, "notes_on_the_results": {"notes": ["Through its 6 Se, Ba1 shares edges with 8 Ba and 4 Ca, and corners with 2 Ba (Ba–Se–Ba 173°) and 4 Ca. Through its 6 Se, Ba2 shares edges with 7 Ba and 5 Ca, and corners with 4 Ba (Ba–Se–Ba 173°) and 2 Ca. Through its 6 Se, Ca shares edges with 9 Ba and 3 Ca, and corners with 6 Ba.", "No moments survive from a start with parallel spins.", "The band gap is direct, at Γ. The conduction bands are as low at the zone-boundary point k = (0, 1, 0), to within 0.01 eV. Here k is in the reciprocal axes of the conventional cell."], "on_the_method": {"known_error": "On compounds with a large volume per atom in our tests, it missed measured formation enthalpies by 0.06 eV per atom and volumes by 1.7% on average. Its competing phases and elements may have used any of our builds. Put on one zero, their energies agreed within 0.13 meV per atom in nine of ten, but about one magnetic run in fifty ended in another state."}}, "run_times": {"relaxation_and_ground_state": ["The learned potential PET-MAD, first guess at the structure, which DFT may not use (24 atoms): 13 s on 4 vCPUs (AMD EPYC).", "r²SCAN+rVV10 single point, 2 runs (24 atoms): 12 s (15 k-points, spin-polarised) and 19 s (48 k-points) on 16 vCPUs (Intel Xeon).", "r²SCAN+rVV10 relaxation (24 atoms, 15 k-points, 4 steps): 20 s on 16 vCPUs (Intel Xeon).", "r²SCAN+rVV10 single point with band energies, 2 runs (24 atoms, 15 k-points): 20 s (bands at 8 k-points) and 1.7 min (bands at 33 k-points) on 16 vCPUs (Intel Xeon).", "Together these used 47 vCPU-minutes."]}}